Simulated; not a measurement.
{"property": "core-level binding energies and their shifts (XPS)", "surface": "bare amorphous InGaZnO₄", "species": "HF (hydrogen fluoride), adsorbed whole. Its F is near enough to the surface's Zn for a long or partial bond. It donates 1 hydrogen bond.", "structure_from": "r²SCAN+rVV10 in our DFT code relaxed it, after a search with a learned potential. It's the lowest structure found in which the adsorbate stays whole, but the search also met a lower product of a reaction. In that functional it lies at -0.91 eV from the clean slab and the free adsorbate.", "series": ["Core levels after adsorption of the hydrides of C, N, O and F on bare amorphous InGaZnO₄, changing the element", "Core levels after adsorption of the hydrogen halides on bare amorphous InGaZnO₄, changing the halogen", "Core levels after adsorption of fluorinating gases on bare amorphous InGaZnO₄, changing the gas"], "slab": "The slab was cut from a glass that the learned potential PET-MAD-S 1.6 quenched from the melt, and that r²SCAN+rVV10 relaxed to zero stress. Its lower part is held, and carries three split water molecules. That potential placed the water, and annealed the slab, and r²SCAN+rVV10 then chose among several forms. Here its cell has 51 O, 12 Zn, 12 In, 12 Ga, 7 H and F in all, on 1.16 nm², which makes 0.86 of the added species per nm². This is one patch of 1.2 nm² of one glass, whose sites differ from each other and from other patches'.", "definition": "A binding energy is the energy that takes one electron out of that atom's core shell, with the other electrons relaxed and the nuclei held, as in the main line of an X-ray photoelectron spectrum (XPS). It counts from the clean face's vacuum level, with the substrate's own lines held where they are on the clean face, as spectra are aligned in practice. A measured spectrum counts from the sample's Fermi level, and so lies several eV lower, so it's the distances between the lines here, the substrate's included, that compare with one. A shift is this line less the other, so that a positive one is a higher binding energy. Its initial-state part is the change in the depth of the shell's Kohn–Sham level without a hole, and its final-state part is the rest, which is negative where the hole is better screened. Satellites, multiplets and vibrations are left out.", "method": "Plane-wave PAW DFT in VASP 6.6.1, in r²SCAN, HSE06 and PBEsol, all on that one structure, with a cutoff of 450 eV, real-space projectors, Gaussian smearing of 0.05 eV, the Γ point, and the Coulomb kernel cut off across the vacuum. The PAW files are O, Zn, In_d, Ga_d, H and F. Each energy is the difference of two self-consistent total energies, with and without the hole (ΔSCF). The hole is spherical and has no spin, and the rest of the core is frozen. The runs have no spin. The electron leaves the slab. Our own classical correction turns the thin slab, with a hole in every cell, into a thick solid with one hole. It treats the hole as a charge in a layered dielectric (after Komsa and Pasquarello, Phys. Rev. Lett. 110, 095505, 2013), whose permittivity is the slab's own answer to a field in r²SCAN. With a hole the bands' fillings are held, with few or no empty bands, so VASP's warnings of too few bands and of their order are expected. The energy is minimised until a step gains under 3 meV, or for at most 16 steps (twice, if those still gain over 30), in PBEsol from the ground state's orbitals, and then in each other functional from the last one's. That aims at the state which grows out of the ground state, though where the hole pulls an empty level down, electrons can drift into it. Charges are Bader's, from critic2, and count the hole's own. They're only a rough guide to a shift, since a hole makes its atom's basin swell, and the border between two atoms of one element moves easily. So a species' gain of Bader electrons overstates what the hole draws from the slab, most of all where its atom is bonded to the surface. A bond here is a distance within about 0.4 Å of the sum of two covalent radii.", "scale": "The calculation gives only differences, so each functional is made to match one measured line of each element, which no shift depends on: F 1s at 694.31 eV in HF gas (as given by Beach, 1985); Ga 2p3/2 at 1116.4 eV from the Fermi level in gallium (as given by the X-Ray Data Booklet), with HSE06 made to match r²SCAN on GaMe3 gas instead; In 3d5/2 at 443.9 eV from the Fermi level in indium (as given by the X-Ray Data Booklet), with HSE06 made to match r²SCAN on InMe3 gas instead; O 1s at 539.9 eV in H2O gas (as given by Ozaki et al., 2016); Zn 2p3/2 at 1021.8 eV from the Fermi level in zinc (as given by the X-Ray Data Booklet), with HSE06 made to match r²SCAN on ZnMe2 gas instead. ", "known_errors": "Our lab check was on OH, water and small molecules on oxides, half of them on TiO₂. r²SCAN missed 14 measured shifts between two lines of one element in one sample by 0.30 eV on average, or 11% of their mean size (HSE06 by 0.31 eV and PBEsol by 0.29 eV), and by 1.1 at most, and had the right sign in 14 of the 14 of 0.2 eV or more. It missed 4 distances between lines of unlike elements by 0.34 eV on average, or 0.16% (HSE06 by 0.26 eV and PBEsol by 0.53 eV), and by 0.5 at most. That met our own marks. It had no case like this one, with such a species on this sort of substrate, so these values' errors may be larger. The scale of Ga, In and Zn is set in a metallic crystal, and carries over to other materials less well. On such scales r²SCAN's binding energies of gases were off from measurements by -0.1 to +0.1 eV for Sn, -1.2 to -0.3 eV for Ti, -1.1 to -0.3 eV for Cr, +0.3 to +0.4 eV for Fe and +0.2 to +0.9 eV for Co (at most 0.3%), and no other element was tested. A distance between such a line and another element's has that error too, and shifts between like compounds should be surer. On the molecules by which we chose the PAW files, r²SCAN's shifts differed on average from those of all-electron PySCF, whose whole core relaxes, by 0.03 eV for F (3%; 8 molecules; 0.01 eV in the final-state part alone), 0.04 eV for Ga (2%; 4 molecules; 0.29 eV in the final-state part alone), 0.04 eV for In (2%; 3 molecules; 0.08 eV in the final-state part alone), 0.03 eV for O (2%; 8 molecules; 0.05 eV in the final-state part alone) and 0.14 eV for Zn (6%; 3 molecules; 0.29 eV in the final-state part alone). In tests on a few insulators and semiconductors, a line moved by 0.03 eV on average and 0.16 at most with the holes twice as far apart, at the same coverage (21 holes, in PBEsol); by 0.03 eV on average and 0.10 at most with a thicker slab (9 holes, in PBEsol); by 0.01 eV on average and 0.08 at most with a finer k-mesh (15 holes, in PBEsol); by 0.03 eV on average and 0.13 at most with a cutoff of 600 eV and exact projectors (9 holes, in r²SCAN). Between our thin slabs of one compound, the distance of the substrate's own lines from each other varies by up to about 0.4 eV (0.7 in SrTiO₃). No shift of a surface species from a free molecule was checked against measurements, and such a one also has the error of the face's vacuum level. The lines are for this coverage, and include the field of the species in the other cells. In three PBEsol tests outside metals, a quarter of the coverage moved a line by 0.14 to 0.37 eV, or 14 to 27% of the species' change to the vacuum level. A line also depends on its structure: bonds 0.02 Å shorter moved one molecule's Hf 4f by 0.22 eV.", "substrate": {"about": "Its own lines are of a hole on one atom near the clean slab's middle, which is only 5 Å under its outermost atoms, moved by their initial-state shifts to the mean of that element's atoms there.", "binding_energy_eV": {"In 3d5/2": {"r²SCAN": 450.38, "HSE06": 450.5, "PBEsol": 450.19}, "Ga 2p3/2": {"r²SCAN": 1123.01, "HSE06": 1123.15, "PBEsol": 1122.76}, "Zn 2p3/2": {"r²SCAN": 1027.16, "HSE06": 1027.3, "PBEsol": 1027.0}, "O 1s": {"r²SCAN": 536.04, "HSE06": 536.05, "PBEsol": 536.09}}, "standard_deviation_of_those_atoms'_levels_in_r²SCAN_eV": {"In": 0.25, "Ga": 0.2, "Zn": 0.23, "O": 0.27}, "electronic_permittivity_in_the_slab's_middle_in_r²SCAN": 4.2, "change_of_the_vacuum_level_from_the_clean_face's_in_r²SCAN_eV": 0.15}, "lines": [{"line": "F 1s", "atom": "F1", "which_is": "F in HF (which has no bond to the surface), bonded to H", "atoms_like_it_with_itself": 1, "bond_lengths_ang": {"H": [1.07]}, "hydrogen_bonds": ["donated to O, 1.31 Å from the H"], "height_over_the_clean_face's_outermost_heavy_atom_ang": -1.8, "binding_energy_eV": {"r²SCAN": 690.79, "HSE06": 690.72, "PBEsol": 690.63}, "shifts": [{"from": "free HF's F bonded to H", "eV": {"r²SCAN": -3.52, "HSE06": -3.59, "PBEsol": -3.68}, "initial-state_part_in_r²SCAN_eV": -0.09, "final-state_part_in_r²SCAN_eV": -3.43}], "in_r²SCAN": {"bader_charge_without_and_with_the_hole_e": [-0.8, -0.03], "species'_gain_of_bader_electrons_with_the_hole": 0.23, "correction_for_the_hole's_images_already_included_eV": 2.47}}], "agreement_of_the_functionals": {"shifts_whose_sign_they_agree_on": 1, "shifts_whose_sign_they_disagree_on": 0, "their_mean_span": "0.15 eV, or 4% of the shifts' mean size"}, "structure": {"about": "In Å, with z along the outward normal. The atoms with lines are numbered, and the rest of the species and the slab's nearest atoms follow.", "cell_ang": [[10.829, 0.0, 0.0], [0.318, 10.751, 0.0], [0.0, 0.0, 22.0]], "atoms": ["F1 0.00 0.00 0.00", "H 0.14 0.79 -0.71", "O 0.32 1.69 -1.64", "Zn -2.26 -0.24 -0.47", "Ga -1.14 1.35 -2.83", "Zn -0.44 -2.22 -1.18", "O -1.56 -0.37 -2.34", "Ga 0.69 3.40 -0.73", "In 2.46 1.30 -1.95", "O -1.88 -2.03 0.04", "O -2.64 1.58 -0.54", "O 1.44 -2.31 -1.38", "O -0.13 3.42 0.83", "O 3.12 -0.03 -0.41", "Ga 2.64 -1.76 -0.08", "O 2.52 3.00 -0.69", "In -2.08 3.19 0.65"]}, "run_times": ["the ground state of a slab in VASP, in PBEsol and then r²SCAN and then HSE06, with its answer to a field (95 atoms): 1,490 s on 16 vCPUs (AMD EPYC).", "a core hole of a slab in VASP, in PBEsol and then r²SCAN and then HSE06 (95 atoms): 825 s on 16 vCPUs (Intel Xeon)."]}